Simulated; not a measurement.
{"material": "amorphous SiO₂/largely crystalline HfO₂ with an oxide layer of 75% Ta and 25% Y", "family": "dipole layers between amorphous silica and largely crystalline hafnia", "design": {"dopant": "Ta", "codopant": "Y", "share": 25}, "added_cations_1e14_per_cm2": {"Ta": 5.44, "Y": 1.81}, "method": "Learned potentials made this structure. NEP89 quenched the two films, and PET-MAD relaxed them, and then, with every mass set to 25 u, melted the middle of the stack at 5000 K, held it at 3200 K for 4.5 ps, cooled it to 1400 K in 9 ps and then to 100 K, and relaxed it. r²SCAN at 500 eV (PAW, Γ point, dipole correction) then relaxed it for up to 12 steps, towards 0.12 eV/Å. Atoms tagged 0 stayed where the potentials put them, and those tagged 2 moved as one body. The undoped stacks' and crystalline oxides' values were calculated beforehand in the DFT code, with the same PAW files. A threshold shift is the vacuum step of a blank, which is the same stack with a layer of HfO₂, less this stack's.", "check_against_measurements": "This method missed its check: for six elements, differences between mean shifts were 0.32 V off, where 0.25 was allowed and predicting no change gives 0.44. That supports a large change's direction, and not its size. The other quantities are unchecked. Measured with Y alone, in other stacks: −0.14 V for 0.1 nm of its oxide, and −0.22 V for 0.7 nm (Zheng et al., IEEE Transactions on Electron Devices, 2022).", "limits": "There is no silicon channel, gate metal or fixed charge, and the layer was put at the interface by hand. The potentials have no explicit long-range electrostatics. PET-MAD's energies favour large dipoles more than r²SCAN's do, so it probably exaggerates differences between layers. The slab's free faces can set its gap. The melt's height is fixed by an assumed volume for each oxide, which the added thickness mostly repeats.", "note": "This is one small glass. Its step scatters from glass to glass by 0.6 to 1.2 V, depending on the layer, so only the mean of many is a prediction. A state's shares are as the DFT code divides it among the atoms, and another division would give other shares.", "zero_of_the_shifts": "The blank only adds HfO₂ to HfO₂, which should shift nothing, yet its vacuum step lies 0.26 ± 0.05 V from that of the stack with no layer, for an unknown cause. So the zero of these shifts is unsure by about that much, and those from the blank were mostly more negative than the measured ones. This layer's mean shift is negative from the blank and positive from the stack with no layer, so the calculation doesn't show which way it moves a threshold.", "threshold_shift_of_all_cells_V": {"mean": -0.207, "standard_error": 0.069, "cells": 126, "mean_from_the_stack_with_no_layer": 0.056}, "r2SCAN": {"vacuum_step_hafnia_less_silica_eV": -1.288, "slab_gap_eV": 3.972, "highest_filled_state_shares": {"Si": 0.01, "O": 0.95, "Hf": 0.02, "Y": 0.0, "Ta": 0.02}, "lowest_empty_state_shares": {"Si": 0.01, "O": 0.32, "Hf": 0.03, "Y": 0.0, "Ta": 0.64}, "threshold_shift_V": 0.667, "largest_force_left_eV_per_angstrom": 0.114, "dopants": {"Ta": {"effective_coordination_number": 4.93, "oxygen_bond_angstrom": 1.918, "share_of_its_oxygens_on_Si": 0.4, "share_of_its_oxygens_on_Hf": 0.48}, "Y": {"effective_coordination_number": 5.8, "oxygen_bond_angstrom": 2.298, "share_of_its_oxygens_on_Si": 0.15, "share_of_its_oxygens_on_Hf": 0.92}}, "Si_O_Si_bridges": 40, "oxygens_on_one_Si": 16, "O_O_bonds": 0}, "structure_from_the_learned_potentials": {"cell_angstrom": [10.5, 10.5, 30.0], "elements": "Si O O Si Si O O O O Si O O O Si O Si O Si O O O O Si O Si Si Si Si O O Si O O O Si Si Si Si O O O O Si O O O Si O O O O O O O O Si O O O O O O O O O Si O Si O Si O Si O O O Hf O O Hf O Hf Hf Hf O O Hf Hf O Hf O O O Hf O Hf O O O O O Hf Hf O O Hf O Hf O O O O O O Hf Hf O O Hf O O O O O Hf O Hf O O O Hf O Hf O O O Hf Hf O O Hf O O O O Y O O O Ta O Ta O Ta O O O Ta O O O O O O O O Ta O O Ta Y", "tags": "01111010111010101101110001110011001101001000010100111111110111100010000121221121212121122221121111212221221111211112212212112222221221121211212111111111111111111111111111", "positions_angstrom": [[6.169, 8.598, 8.63], [2.676, 5.117, 13.299], [10.051, 3.062, 10.08], [1.104, 7.559, 10.265], [7.533, 3.556, 13.37], [3.147, 6.063, 6.871], [3.484, 7.316, 12.412], [7.966, 6.501, 6.127], [5.481, 8.551, 10.135], [7.22, 6.116, 12.044], [8.263, 4.147, 14.782], [3.481, 0.656, 8.29], [5.576, 5.992, 12.291], [1.668, 5.991, 7.561], [7.793, 6.91, 10.69], [1.436, 3.488, 6.262], [0.17, 4.121, 12.55], [4.72, 2.632, 13.518], [7.749, 8.847, 8.821], [0.13, 5.92, 14.238], [5.208, 0.839, 10.306], [2.113, 8.764, 10.754], [9.06, 3.06, 6.607], [9.16, 4.525, 7.252], [2.323, 1.757, 8.478], [0.306, 2.873, 11.539], [3.88, 5.791, 12.284], [2.938, 8.784, 12.156], [2.502, 4.258, 5.249], [5.231, 5.897, 5.471], [8.69, 7.746, 9.572], [7.909, 2.059, 12.906], [0.892, 1.212, 9.0], [1.892, 6.64, 9.041], [5.463, 9.925, 11.089], [1.136, 4.687, 13.745], [6.396, 6.218, 6.615], [2.453, 9.179, 15.097], [6.425, 4.864, 7.552], [9.197, 1.808, 7.641], [7.737, 4.566, 12.113], [5.918, 7.503, 7.47], [6.14, 3.351, 6.975], [2.119, 2.193, 6.926], [5.834, 2.175, 8.044], [3.172, 2.893, 9.339], [3.899, 4.96, 5.898], [6.899, 10.134, 11.788], [10.445, 3.09, 5.667], [4.702, 3.563, 6.226], [10.301, 1.487, 12.158], [4.356, 2.819, 11.95], [2.025, 9.124, 13.508], [1.9, 2.758, 11.444], [4.19, 9.773, 12.08], [3.263, 3.369, 10.89], [3.537, 4.982, 10.909], [8.878, 0.756, 10.018], [7.493, 2.953, 6.092], [5.473, 7.42, 16.916], [0.696, 6.814, 11.653], [10.16, 8.34, 9.978], [1.023, 3.652, 14.998], [9.209, 6.753, 8.459], [0.376, 6.528, 6.64], [5.028, 0.92, 8.709], [8.169, 6.836, 13.184], [9.854, 1.72, 9.123], [5.696, 10.062, 8.209], [9.309, 6.097, 7.01], [1.32, 4.409, 7.622], [0.862, 3.226, 16.591], [7.362, 10.127, 22.934], [3.824, 8.833, 18.906], [2.108, 2.392, 24.699], [5.612, 3.763, 23.224], [3.399, 6.231, 18.622], [2.106, 8.832, 21.134], [3.864, 6.347, 24.327], [5.36, 6.32, 20.514], [2.112, 3.762, 23.226], [0.504, 7.746, 20.498], [9.111, 9.013, 23.226], [6.26, 0.704, 20.61], [5.615, 5.201, 24.75], [7.582, 2.078, 20.675], [1.932, 4.799, 19.404], [7.361, 7.601, 22.742], [0.364, 6.348, 24.327], [0.359, 7.6, 22.742], [9.112, 7.643, 24.7], [6.175, 10.208, 17.427], [3.739, 3.262, 16.6], [5.614, 10.452, 24.749], [3.737, 7.534, 20.54], [7.777, 7.059, 15.765], [7.735, 5.678, 19.86], [2.125, 6.325, 20.772], [2.109, 7.642, 24.702], [4.389, 1.366, 16.611], [2.111, 9.012, 23.228], [7.364, 6.348, 24.326], [3.857, 7.6, 22.743], [9.115, 3.596, 21.089], [0.362, 1.099, 24.324], [0.362, 10.126, 22.936], [0.321, 2.071, 20.717], [5.528, 8.752, 21.096], [0.068, 5.987, 19.487], [1.715, 4.463, 17.316], [0.358, 2.35, 22.74], [4.207, 0.948, 19.153], [5.754, 3.745, 17.092], [7.652, 3.104, 16.701], [9.21, 4.56, 19.132], [9.112, 10.451, 24.75], [3.856, 2.35, 22.741], [7.199, 7.416, 20.638], [0.364, 4.877, 22.937], [2.113, 10.45, 24.75], [0.855, 8.72, 18.589], [5.609, 2.393, 24.695], [2.151, 3.536, 21.109], [5.524, 9.924, 19.331], [2.115, 5.2, 24.751], [3.862, 1.099, 24.325], [9.109, 2.393, 24.696], [3.862, 4.876, 22.936], [5.61, 7.643, 24.698], [9.112, 3.764, 23.224], [0.398, 3.39, 19.242], [7.363, 1.1, 24.323], [3.861, 10.126, 22.936], [9.221, 0.98, 20.479], [3.643, 2.999, 14.635], [5.612, 9.014, 23.226], [3.773, 2.272, 20.559], [7.358, 2.352, 22.739], [5.61, 3.33, 20.976], [9.972, 7.686, 13.042], [9.113, 5.202, 24.75], [6.958, 8.368, 18.899], [7.363, 4.879, 22.934], [9.105, 8.296, 20.99], [2.404, 0.134, 18.218], [1.393, 9.918, 16.129], [10.129, 8.294, 14.913], [1.933, 1.094, 20.158], [3.733, 6.837, 16.883], [10.362, 6.586, 16.863], [8.617, 0.553, 11.898], [5.985, 3.61, 13.811], [7.08, 8.568, 16.85], [7.087, 1.542, 15.721], [9.8, 2.943, 16.888], [8.925, 9.097, 17.2], [0.111, 8.464, 16.772], [1.918, 2.042, 16.985], [9.411, 9.5, 12.501], [3.922, 5.308, 16.009], [6.694, 9.342, 15.184], [5.197, 1.106, 13.772], [7.642, 3.05, 18.845], [2.31, 7.694, 15.873], [3.683, 3.62, 19.018], [9.096, 5.858, 15.612], [3.959, 9.602, 15.335], [8.416, 5.035, 17.236], [5.548, 0.398, 15.488], [5.76, 4.632, 19.195]]}, "structure_after_r2SCAN": {"cell_angstrom": [10.5, 10.5, 30.0], "elements": "Si O O Si Si O O O O Si O O O Si O Si O Si O O O O Si O Si Si Si Si O O Si O O O Si Si Si Si O O O O Si O O O Si O O O O O O O O Si O O O O O O O O O Si O Si O Si O Si O O O Hf O O Hf O Hf Hf Hf O O Hf Hf O Hf O O O Hf O Hf O O O O O Hf Hf O O Hf O Hf O O O O O O Hf Hf O O Hf O O O O O Hf O Hf O O O Hf O Hf O O O Hf Hf O O Hf O O O O Y O O O Ta O Ta O Ta O O O Ta O O O O O O O O Ta O O Ta Y", "tags": "01111010111010101101110001110011001101001000010100111111110111100010000121221121212121122221121111212221221111211112212212112222221221121211212111111111111111111111111111", "positions_angstrom": [[6.169, 8.598, 8.63], [2.795, 5.09, 13.243], [10.078, 3.055, 10.073], [1.127, 7.563, 10.243], [7.642, 3.51, 13.292], [3.147, 6.063, 6.871], [3.58, 7.284, 12.259], [7.966, 6.501, 6.127], [5.494, 8.542, 10.131], [7.289, 6.062, 12.0], [8.415, 4.048, 14.685], [3.481, 0.656, 8.29], [5.655, 5.929, 12.276], [1.668, 5.991, 7.561], [7.809, 6.894, 10.662], [1.436, 3.488, 6.262], [0.266, 4.085, 12.489], [4.839, 2.584, 13.453], [7.749, 8.847, 8.821], [0.259, 5.839, 14.183], [5.242, 0.834, 10.3], [2.133, 8.778, 10.71], [9.06, 3.06, 6.607], [9.16, 4.525, 7.252], [2.323, 1.757, 8.478], [0.39, 2.826, 11.497], [3.973, 5.758, 12.212], [3.004, 8.75, 12.081], [2.502, 4.258, 5.249], [5.231, 5.897, 5.471], [8.699, 7.751, 9.565], [8.011, 2.014, 12.835], [0.892, 1.212, 9.0], [1.892, 6.64, 9.041], [5.513, 9.919, 11.076], [1.265, 4.624, 13.669], [6.396, 6.218, 6.615], [2.622, 9.036, 15.022], [6.425, 4.864, 7.552], [9.197, 1.808, 7.641], [7.811, 4.512, 12.026], [5.918, 7.503, 7.47], [6.14, 3.351, 6.975], [2.119, 2.193, 6.926], [5.834, 2.175, 8.044], [3.203, 2.895, 9.298], [3.899, 4.96, 5.898], [6.96, 10.098, 11.756], [10.445, 3.09, 5.667], [4.702, 3.563, 6.226], [10.391, 1.424, 12.09], [4.453, 2.809, 11.898], [2.133, 9.035, 13.46], [1.988, 2.707, 11.414], [4.233, 9.769, 12.052], [3.34, 3.345, 10.852], [3.621, 4.951, 10.841], [8.899, 0.724, 9.988], [7.493, 2.953, 6.092], [5.714, 7.307, 16.859], [0.776, 6.78, 11.614], [10.171, 8.335, 9.984], [1.167, 3.554, 14.883], [9.209, 6.753, 8.459], [0.376, 6.528, 6.64], [5.028, 0.92, 8.709], [8.257, 6.754, 13.13], [9.854, 1.72, 9.123], [5.696, 10.062, 8.209], [9.309, 6.097, 7.01], [1.32, 4.409, 7.622], [1.048, 3.11, 16.472], [7.588, 9.946, 22.791], [4.048, 8.675, 18.733], [2.334, 2.211, 24.556], [5.838, 3.582, 23.081], [3.585, 6.105, 18.513], [2.341, 8.672, 20.992], [4.09, 6.166, 24.184], [5.587, 6.18, 20.347], [2.338, 3.581, 23.084], [0.726, 7.594, 20.372], [9.337, 8.832, 23.084], [6.523, 0.529, 20.479], [5.84, 5.02, 24.607], [7.817, 1.916, 20.53], [2.146, 4.662, 19.284], [7.586, 7.42, 22.6], [0.59, 6.167, 24.184], [0.585, 7.419, 22.599], [9.338, 7.462, 24.557], [6.338, 10.09, 17.299], [3.927, 3.169, 16.527], [5.839, 10.27, 24.607], [3.954, 7.376, 20.393], [7.965, 6.951, 15.68], [7.968, 5.539, 19.749], [2.349, 6.162, 20.668], [2.335, 7.46, 24.559], [4.534, 1.24, 16.502], [2.337, 8.831, 23.085], [7.589, 6.167, 24.183], [4.082, 7.419, 22.6], [9.344, 3.437, 20.949], [0.588, 0.918, 24.182], [0.588, 9.945, 22.793], [0.553, 1.923, 20.567], [5.737, 8.592, 20.955], [0.29, 5.834, 19.378], [1.914, 4.35, 17.183], [0.584, 2.169, 22.597], [4.447, 0.8, 19.058], [5.958, 3.582, 16.979], [7.844, 2.956, 16.568], [9.429, 4.413, 19.017], [9.338, 10.27, 24.607], [4.081, 2.169, 22.598], [7.429, 7.279, 20.496], [0.589, 4.696, 22.794], [2.338, 10.269, 24.608], [1.064, 8.585, 18.499], [5.835, 2.212, 24.553], [2.367, 3.382, 20.971], [5.749, 9.772, 19.209], [2.34, 5.019, 24.609], [4.088, 0.918, 24.182], [9.335, 2.212, 24.553], [4.088, 4.695, 22.794], [5.835, 7.462, 24.555], [9.338, 3.583, 23.081], [0.62, 3.244, 19.093], [7.588, 0.918, 24.18], [4.087, 9.945, 22.794], [9.457, 0.837, 20.316], [3.763, 2.941, 14.569], [5.837, 8.833, 23.083], [3.998, 2.134, 20.422], [7.583, 2.171, 22.597], [5.83, 3.172, 20.834], [10.042, 7.625, 12.99], [9.339, 5.02, 24.607], [7.233, 8.272, 18.776], [7.589, 4.698, 22.791], [9.332, 8.147, 20.873], [2.666, 0.018, 18.057], [1.58, 9.803, 16.046], [10.303, 8.185, 14.846], [2.154, 0.958, 19.988], [3.951, 6.787, 16.806], [10.515, 6.5, 16.819], [8.697, 0.494, 11.868], [6.108, 3.547, 13.768], [7.296, 8.48, 16.722], [7.256, 1.406, 15.59], [9.982, 2.839, 16.76], [9.122, 9.092, 17.073], [0.29, 8.375, 16.701], [2.097, 1.928, 16.87], [9.481, 9.446, 12.498], [4.156, 5.233, 15.978], [6.855, 9.223, 15.054], [5.308, 1.051, 13.699], [7.856, 2.9, 18.712], [2.464, 7.553, 15.778], [3.895, 3.477, 18.872], [9.275, 5.74, 15.564], [4.144, 9.42, 15.262], [8.578, 4.901, 17.152], [5.707, 0.283, 15.382], [6.004, 4.49, 19.059]]}, "run_times": ["melt and quench of 2 cells with the learned potential PET-MAD, 64 runs (170 atoms): 2,291 to 6,774 s each on 4 vCPUs (AMD EPYC, Intel Xeon).", "r²SCAN relaxation, 128 runs (170 atoms): 118 to 1,296 s each on 16 vCPUs (AMD EPYC, Intel Xeon).", "HSE06 single point, 4 runs (170 atoms): 442 to 1,157 s each on 16 vCPUs (AMD EPYC)."]}